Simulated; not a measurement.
{"formula": "SrZn2AlSn", "space_group": "I4mm", "property": "optical response and colour of a metal", "method": {"name": "r²SCAN", "program": "dft", "known_error": "In our tests on 21 metals, its reflectance near 633 nm missed the measured one by 4 percentage points in the median, but by 19 to 28 in copper, TiN and AuAl₂, and in an earlier test by 38 in VN."}, "notes": ["The spectrum is that of independent particles, without local fields or spin–orbit coupling. The free electrons' damping isn't calculated, but taken as 0.1 eV. The transitions between bands are smeared by 0.1 eV, and their lifetimes, which would smooth peaks and dips, are left out.", "A reflectance is a flat surface's at normal incidence, and the colour is that of its mirror reflection in daylight. They and ε are means over polarisations. The film is free-standing and has that mean ε, and the sunlight is AM1.5G. The sphere is far smaller than the wavelength, and a value for a range is a mean over photon energy. The dip is the lowest clear local minimum from 390 to 750 nm, and its place is only rough.", "The lowest plasmon is taken as the first energy at which ε₁ rises through zero with an ε₂ under 2, or under 5 if that zero is sharp. The strongest peak of energy loss can lie far higher. Over 8 eV ε₁ often grazes zero, so the plasmon can be many eV wide, and another zero could have counted. Its energy hasn't been tested against measurement."], "structure": {"cell": {"a": 4.457, "c": 11.346}, "sites": [["Sr", "2a", 0, 0, 0], ["Zn", "4b", 0, 0.5, 0.235], ["Al", "2a", 0, 0, 0.6177], ["Sn", "2a", 0, 0, 0.3773]], "relaxed_in": "r²SCAN", "starting_structure": "a calculated one from the Open Quantum Materials Database"}, "values": {"unscreened_plasma_energy_of_free_electrons_eV": 4.55, "least_unscreened_plasma_energy_over_polarisations_eV": 3.35, "polarisation_of_plasmon_and_onset": "across c", "lowest_plasmon_eV": 12.26, "interband_onset_eV": null, "reflectance_percent": {"450 nm": 54, "550 nm": 57, "633 nm": 52, "650 nm": 50}, "permittivity_at_633_nm": {"ε1": 8.7, "ε2": 23}, "dip_in_reflectance": {"wavelength_nm": 700, "reflectance_percent": 47}, "interband_ε2": {"0.5 eV": 17, "0.75 eV": 35, "1 eV": 20, "1.25 eV": 21, "1.5 eV": 21, "2 eV": 24, "3 eV": 22, "5 eV": 4.5}, "colour_CIELAB": {"L*": 79, "a*": -2, "b*": 1, "C*": 2}, "sunlight_absorbed_by_an_opaque_piece_percent": 43, "daylight_through_a_10_nm_film_percent": 19, "width_of_hyperbolic_range_eV": 0.0, "absorption_of_a_small_sphere_in_water_um2_per_um3": {"400 to 700 nm": 11, "700 to 1350 nm": 6.4}, "mean_interband_ε2_from_800_to_2500_nm": 24}, "ground_state": {"method": "r²SCAN", "program": "dft", "energy_above_hull_meV_per_atom": 39, "magnetic_order": "none"}, "notes_on_the_results": {"notes": ["The free electrons' plasma energy is 4.55 eV (5.0 across c and 3.4 along c). The plasmon is given for light polarised across c, where the crystal conducts best. That polarisation's ε₁ first rises through zero at 1.43 eV, but with an ε₂ of 14 that is too damped to count as a plasmon. The lowest zero that is sharp, or has little loss, is the plasmon at 12.26 eV.", "Up to 8 eV, the mean ε₂ of the transitions between bands has local peaks of 38 at 0.7 eV and 25 at 2.2 eV. For light polarised across c, the ε₂ of the transitions between bands is already over 1 at 0.3 eV, the lowest energy that is looked at, so no onset is given. A clear window, in which it stays under 1 just above the plasmon, is looked for only where the plasmon lies under 5 eV.", "At 633 nm, depending on the polarisation, it reflects 49% across c and 59% along c, a contrast of 10 points.", "Between 0.5 and 5 eV, a small sphere of it in water absorbs with its most prominent peak at 1.68 eV, where its cross-section for each volume is 8.6 μm² per μm³ and ε is 3.8 + 13i for the polarisation that absorbs most. By 5 eV that cross-section has risen further, to 103. The sphere's plasmon needs ε₁ near −3.5 and a small ε₂.", "From 0.50 eV to 1.43 eV, ε₁ is negative for one polarisation and positive for another, and that is the widest of several such stretches. But to count as hyperbolic it has to be larger in size than ε₂ in both, and no such range is 0.05 eV wide. Within that stretch it comes nearest at 0.96 eV, where ε is −21 + 24i across c and 22 + 20i along c."]}, "run_times": {"this_property": ["r²SCAN single point with independent-particle optics (5 atoms, 512 k-points, 64 bands, k·p interpolation between the k-points): 47 s on 4 vCPUs (AMD EPYC)."]}}